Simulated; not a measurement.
{"formula": "Cs2CO3", "space_group": "P2_1/c", "property": "relaxed structure and ground state", "method": {"name": "LAK", "program": "VASP 6.6.1", "in_general": "The crystal is relaxed with density functional theory in VASP, a plane-wave PAW code, using LAK, a meta-GGA functional, with spin. DFT starts from a learned potential's guess (PET-MAD or PET-OMat) where that lies near the starting structure, and from the starting structure too where the guess goes far. A few collinear magnetic orders are tried wherever a moment survives, and the relaxation keeps the starting symmetry unless such an order lowers it. All this is at 0 K, for perfectly ordered crystals, without zero-point energy, spin–orbit coupling, a Hubbard U or long-range dispersion forces. VASP gives the energies, forces and stresses, and our own optimiser moves the atoms and the cell, with the stress corrected for the finite cutoff."}, "values": {"volume_Å3_per_atom": 21.18, "density_g_per_cm3": 4.26, "formation_energy_eV_per_atom": -1.912, "band_gap_eV": 3.67, "least_direct_gap_eV": 3.67, "magnetic_order": "none"}, "structure": {"cell": {"a": 6.186, "b": 10.441, "c": 7.927, "beta": 96.95}, "sites": [["Cs", "4e", 0.24, 0.2165, 0.4799], ["Cs", "4e", 0.2561, 0.5839, 0.3141], ["C", "4e", 0.2555, 0.5798, 0.7367], ["O", "4e", 0.1016, 0.6261, 0.8157], ["O", "4e", 0.2421, 0.0365, 0.1784], ["O", "4e", 0.4232, 0.6493, 0.713]], "relaxed_in": "LAK", "starting_structure": "a calculated one from the Materials Project", "before_relaxation": {"space_group": "P2_1/c", "cell": {"a": 6.166, "b": 10.399, "c": 7.989, "beta": 97.02}, "sites": [["Cs", "4e", 0.2385, 0.2163, 0.4773], ["Cs", "4e", 0.2582, 0.5834, 0.3183], ["C", "4e", 0.2542, 0.5803, 0.7367], ["O", "4e", 0.0982, 0.6262, 0.8141], ["O", "4e", 0.2415, 0.0364, 0.1774], ["O", "4e", 0.4234, 0.6504, 0.7154]]}}, "notes_on_the_results": {"notes": ["Relaxed Cs₂CO₃: space group P2_1/c, 24 atoms in the primitive cell, 21.18 Å³ per atom, 4.26 g/cm³", "Neighbours: Cs1 has 6 O at 2.97 to 3.39 Å [CsO₆ octahedron, uneven bonds, angles 79 to 114°; 1 more O at 3.87 Å]. Cs2 has 9 O (8 at 3.11 to 3.28 and 1 at 3.98 Å), 4 C at 3.35 to 3.58 Å and 2 Cs at 3.88 and 3.94 Å [1 more O at 4.22 Å]. C has 3 O (1 at 1.29 and 2 at 1.30 Å) and 1 Cs at 3.35 Å. O1 has 1 C at 1.29 Å and 6 Cs (4 at 2.97 to 3.39 and 2 at 3.87 to 3.98 Å). O2 has 1 C at 1.30 Å and 5 Cs at 3.02 to 3.16 Å. O3 has 1 C at 1.30 Å and 5 Cs at 3.07 to 3.28 Å.", "DFT ends in this structure both from the starting structure and from a learned potential's guess.", "Formation energy: −1.912 eV per atom, from bcc Cs (space group Im-3m), graphite (space group P6_3/mmc) and O₂ molecules.", "Magnetism: no moments survive from a start with parallel spins.", "Band gap (LAK): 3.67 eV, direct, at Γ. The valence bands are as high at a point near k = (0.1, 0, −0.26), to within 0.01 eV. Here k is in the reciprocal axes of the conventional cell."]}, "run_times": {"this_calculation": ["The learned potential PET-MAD, first guess at the structure, which DFT may not use (24 atoms): 13 s on 4 vCPUs (Intel Xeon).", "VASP, LAK single point, 2 runs (24 atoms, 12 k-points, spin-polarised, light settings): 9.7 to 10 min each on 4 vCPUs (AMD EPYC).", "VASP, LAK single point (24 atoms, 40 k-points): 3.8 min on 16 vCPUs (Intel Xeon).", "The learned potential PET-OMat, finite-difference Hessian to precondition DFT's relaxation, 2 runs (24 atoms): 9 s each on 4 vCPUs (Intel Xeon).", "VASP, LAK relaxation, 2 runs (24 atoms): 13 min (8 k-points, 5 steps) and 21 min (12 k-points, 15 steps) on 16 vCPUs (AMD EPYC).", "VASP, LAK single point with band energies (24 atoms, 24 k-points, bands at 91 k-points): 13 min on 16 vCPUs (Intel Xeon).", "Together these used 15 vCPU-hours."]}}